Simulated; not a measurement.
{"fragment": "H", "formula": "H", "covered_by": "H*, 9 in the cell, or 6.6 a nm²", "face": "γ-TiAl(110)", "about": "Part of a network of reactions for the thermal atomic layer deposition of TiAl on itself. The slab was cut from the crystal at rev-vdW-DF2's lattice (a = 2.808, c = 4.064 Å), and is 8.4 Å thick, with its lowest 57% of atoms held and Al outermost. Its indices are those of the usual four-atom cell, whose a is √2 times that one. In rev-vdW-DF2 it had the lowest surface energy, by only 1 to 3%, of 8 endings of 5 low-index faces that aren't polar, each in its smallest cell, at chemical potentials midway between those of the film's equilibria with its two neighbouring solids. In rev-vdW-DF2's tests of this slab with Cl, CO and an adatom, a finer k-mesh than the energies' moved an energy of adsorption by up to 0.02 eV (1.3%), a wider cell (where the site was the same) by 0.02 eV (1.4%), and more held layers by 0.09 eV (6.0%), where the percentages are of those energies' mean size. The film is taken to be this form of the crystal, though it may grow in another, or be amorphous. The clean slab has no moment in rev-vdW-DF2, but r²SCAN+rVV10 has a magnetic state that is 5 meV an atom lower, which isn't used.", "method": "Plane-wave PAW DFT in our DFT code. rev-vdW-DF2 made the structures and vibrations, from starts that learned potentials proposed, and r²SCAN+rVV10, optB88-vdW and RPBE are single points on those structures. optB88-vdW is close kin to rev-vdW-DF2, so their agreement shows little. RPBE has no dispersion, so it binds large fragments too weakly, to the slab and to each other. A star marks what is adsorbed. Energies are electronic, with no zero-point energy unless they say so. PET-MAD ran with D3 dispersion. The slab is Al48Ti36, with its lowest 48 atoms held, in a cell of 1.37 nm² by 22.5 Å, with a dipole correction. Its k-mesh is 2×2 shifted for structures and 3×3 for energies, which are extrapolated from a Gaussian smearing of 0.2 eV. Each energy had a search for lower electronic states. rev-vdW-DF2's also tested for a magnet, and the other methods have spin only where it found one. In a bond or a structure the slab's atoms are marked (s) and the layer's (l), and z is from the slab's highest atom under the layer alone. Atoms count as bonded within 1.22 times the sum of their covalent radii plus 0.1 Å, and hollows of different stacking aren't told apart. Wavenumbers are with the slab held still, so by the reduced mass the stretch of a bond to one of its atoms is too low, by up to about half where that atom is much the lighter. The layer is held still too, so the stretch of a heavy atom's bond to one of its light atoms can be several times too low. The layer's copies are spectators, and whatever the equation names is added to them. Every structure has that same count, which stay whole on the slab but are arranged anew, and its energy is taken against the layer alone, as its own search arranged it, which needn't be the lowest way. What is added can squeeze the spectators into the rest of a small cell, which can cost more than on a wide face at this coverage. Only a metal atom that is added, bare or in a complex, may bond to spectators, and not if one of its ligands is their like. Any other bond to one counts as another species, and so as another step. Whether such a layer would form, or last at a process's temperature, isn't tested here.", "the_layer_alone_in_rev-vdW-DF2": {"copies_by_their_bonds": {"H to 1 Al and 2 Ti": 8, "H to 2 Al and 2 Ti": 1}}, "known_errors": ["Against 9 binding energies of H, O and small molecules on Ru, Rh and Ir, derived from measurements, the mean absolute error was 0.33 eV (29% of the mean size) in rev-vdW-DF2, 0.49 (43%) in r²SCAN+rVV10, 0.33 (29%) in optB88-vdW and 0.29 (25%) in RPBE. In rev-vdW-DF2, all of them were too strong. RPBE's error is mostly that of NH₃ and two alkanes, which it binds too weakly or not at all. In rev-vdW-DF2, 7 differences between them of over 0.2 eV (0.61 on average) were 25% off, and 100% had the right sign. So rev-vdW-DF2 missed our pass mark (0.2 eV and 25%, with differences under 50% off and 85% right in sign). Trends between faces are barely tested. No measured case had a halogen, a precursor or a large ligand, or was on Mo or a compound.", "That check is of clean faces. Among spectators only two values were checked, water's binding among O on Ru and CO's barrier to burning among O on Rh (with 0.44 of a layer, against the measured 0.5), and the mean absolute error was 0.18 eV (20% of the mean size) in rev-vdW-DF2, 0.33 (37%) in r²SCAN+rVV10, 0.18 (21%) in optB88-vdW and 0.27 (30%) in RPBE. These are too few for a pass.", "A lower arrangement may exist. A fragment that is no step's reactant has seldom had such a start.", "Of 161 random states and tops on covered faces, a search twice as long from another seed found one lower by over 0.1 eV for 29 (18%), by 1.12 eV at most, and only a higher one for 25. It found one for 1 of the 2 that had none.", "In 14 random cases with no spin in the narrower cells, VASP's r²SCAN+rVV10 gave the saddles' heights over their two ends within 0.008 eV of this program's on average (1.0% of their mean size), and 0.04 eV at worst."], "search": "The learned potential PET-MAD relaxed 68 starts, and then 32 changes to the lowest. Another learned potential relaxed the lowest again. DFT relaxed 6 of the proposed structures.", "reaction": "0.5 H2(g) → H*", "its_energy_eV": {"covered": {"rev-vdW-DF2": -0.32, "r²SCAN+rVV10": -0.37, "optB88-vdW": -0.3, "RPBE": -0.13, "range": "0.24 eV, 86% of their mean size (0.07 eV without RPBE)", "signs": "agree"}, "clean": {"rev-vdW-DF2": -0.57, "r²SCAN+rVV10": -0.64, "optB88-vdW": -0.55, "RPBE": -0.4}}, "rise_from_the_clean_face_eV": {"rev-vdW-DF2": 0.25, "r²SCAN+rVV10": 0.26, "optB88-vdW": 0.24, "RPBE": 0.28, "range": "0.04 eV, 16% of their mean size (0.02 eV without RPBE)", "signs": "agree"}, "in_rev-vdW-DF2": {"bonded": "H to 1 Al and 2 Ti", "bonded_on_the_clean_face": "H to 1 Al and 2 Ti", "bonds_to_the_slab_Å": {"H1–Al(s)": [1.84], "H1–Ti(s)": [1.92, 1.92]}, "bader_charge_e": -0.82, "work_function_eV": {"the_layer_alone": 3.94, "with_it": 3.89}, "wavenumbers_cm-1": "808 990 1194", "to_the_nearest_spectators_Å": ["H1–H(l) 2.80", "H1–H(l) 2.85", "H1–H(l) 4.53"], "structure_Å": "H1 0.00 0.00 -0.02; Ti(s) -0.30 -1.39 -1.31; Ti(s) -0.26 1.40 -1.30; Al(s) 1.84 -0.03 -0.01; H(l) 0.00 2.80 -0.02; H(l) -0.55 -2.80 -0.04; H(l) 3.50 -2.87 -0.07"}, "run_times": ["a search for a fragment's layers with the learned potential PET-MAD (116 atoms): 2,488 s on 16 vCPUs (AMD EPYC).", "anneals by molecular dynamics, and relaxations with a learned potential, and not DFT (93 atoms): 123 s on one shared H100.", "relaxations with a learned potential, and not DFT, 2 runs (93 to 94 atoms): 1 to 2 s each on one shared H100.", "rev-vdW-DF2 relaxation of a slab in our DFT code, 11 runs (93 to 94 atoms): 30 to 138 s each on 16 vCPUs (AMD EPYC, Intel Xeon).", "rev-vdW-DF2 single point on a slab in our DFT code, with a search for lower electronic states, 4 runs (93 to 94 atoms): 74 to 561 s each on 16 vCPUs (AMD EPYC, Intel Xeon).", "a search for a fragment's poses with the learned potential PET-MAD (85 atoms): 54 s on 16 vCPUs (AMD EPYC).", "a search for a fragment's poses among spectators with the learned potential PET-MAD (94 atoms): 187 s on 16 vCPUs (AMD EPYC).", "r²SCAN+rVV10 single point on a slab in our DFT code, with a search for lower electronic states, 2 runs (93 to 94 atoms): 179 to 292 s each on 16 vCPUs (AMD EPYC, Intel Xeon).", "optB88-vdW single point on a slab in our DFT code, with a search for lower electronic states, 2 runs (93 to 94 atoms): 41 to 59 s each on 16 vCPUs (AMD EPYC).", "RPBE single point on a slab in our DFT code, with a search for lower electronic states, 2 runs (93 to 94 atoms): 38 to 44 s each on 16 vCPUs (AMD EPYC).", "rev-vdW-DF2 force constants of an adsorbate by finite differences in our DFT code (94 atoms): 70 s on 16 vCPUs (AMD EPYC)."]}